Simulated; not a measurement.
{"formula": "CaAl2(CO3)2(OH)4·4H2O", "space_group": "P-1", "property": "spin–orbit splittings at the band edges", "method": {"name": "r²SCAN with spin–orbit coupling", "program": "dft", "known_error": "In our tests on 11 semiconductors with no atom heavier than tellurium, r²SCAN's split-off energies were typically 5% under the measured ones (in Carrier and Wei, arXiv:cond-mat/0403409), while its gaps are usually too narrow, and its spin splittings have had only one test against measurement (Sakano et al., arXiv:1205.3005)."}, "notes": ["The bands, and so the gap, were made self-consistent with spin–orbit coupling, with no atom moved.", "The crystal has an inversion, which with time reversal keeps every level twofold, so no band's spins are split.", "The remaining notes are on the crystal's structure and ground state.", "The gap in r²SCAN+rVV10 is typically 20 to 30% too narrow, by our tests."], "values": {"r²SCAN_gap_without_the_coupling_eV": 5.99, "r²SCAN_gap_with_the_coupling_eV": 5.99, "valence_top_at": "Γ", "conduction_bottom_at": "Γ", "valence_spin_splitting_meV": 0, "valence_spin_splitting_coefficient_α_eV_Å": 0, "conduction_spin_splitting_meV": 0, "conduction_spin_splitting_coefficient_α_eV_Å": 0}, "structure": {"cell": {"a": 5.628, "b": 6.351, "c": 14.445, "alpha": 82.28, "beta": 84.13, "gamma": 85.4}, "sites": [["Ca", "2i", 0.1888, 0.391, 0.3956], ["Al", "2i", 0.0553, 0.3051, 0.7986], ["Al", "2i", 0.4472, 0.697, 0.2015], ["H", "2i", 0.0975, 0.9951, 0.3114], ["H", "2i", 0.0931, 0.827, 0.4492], ["H", "2i", 0.1287, 0.909, 0.6315], ["H", "2i", 0.1491, 0.2522, 0.0396], ["H", "2i", 0.1833, 0.0138, 0.1688], ["H", "2i", 0.2188, 0.391, 0.1804], ["H", "2i", 0.2637, 0.5771, 0.8634], ["H", "2i", 0.3027, -0.0046, 0.8612], ["H", "2i", 0.3161, 0.712, 0.4929], ["H", "2i", 0.3653, 0.6942, 0.7196], ["H", "2i", 0.4107, 0.2319, 0.0711], ["H", "2i", 0.4351, 0.9245, 0.7084], ["C", "2i", 0.2415, 0.7393, 0.0272], ["C", "2i", 0.3456, 0.3263, 0.62], ["O", "2i", 0.0274, 0.7258, 0.0693], ["O", "2i", 0.0448, 0.0637, 0.3692], ["O", "2i", 0.1337, 0.3494, 0.6629], ["O", "2i", 0.1428, 0.6992, 0.4912], ["O", "2i", 0.1732, 0.8873, 0.2171], ["O", "2i", 0.2068, 0.4961, 0.2255], ["O", "2i", 0.2403, 0.2299, 0.0947], ["O", "2i", 0.2834, 0.5013, 0.8078], ["O", "2i", 0.2719, 0.7647, 0.9382], ["O", "2i", 0.319, 0.1044, 0.8065], ["O", "2i", 0.3764, 0.2932, 0.5353], ["O", "2i", 0.4316, 0.8067, 0.6714], ["O", "2i", 0.4266, 0.7269, 0.0736], ["O", "2i", 0.469, 0.6594, 0.3347]], "relaxed_in": "r²SCAN+rVV10", "starting_structure": "a calculated one from the Materials Project"}, "ground_state": {"method": "r²SCAN+rVV10", "program": "dft", "energy_above_hull_meV_per_atom": 0, "magnetic_order": "none"}, "notes_on_the_results": {"notes": ["Without the coupling, the conduction edge at Γ has three levels within 300 meV. With it, the second pair of levels there lies 271 meV higher than the first, and the third 299 meV higher. The closest fit to one threefold level has a split-off energy of under 1 meV. That doesn't count as a value, since unrelated levels can fit so small an energy by chance.", "Without the coupling, the valence edge isn't a threefold level that lies clear of the other bands, so it gets no split-off energy."]}, "run_times": {"this_property": ["r²SCAN single point, 2 runs (62 atoms): 10 s (24 k-points) and 30 s (80 k-points) on 16 vCPUs (AMD EPYC).", "r²SCAN single point with band energies, 2 runs (62 atoms, 24 k-points): 12 s (bands at 7 k-points) and 40 s (bands at 68 k-points) on 16 vCPUs (AMD EPYC).", "r²SCAN+SOC single point with band energies (62 atoms, 24 k-points, with a search for the band edges over many further k-points): 43 s on 16 vCPUs (AMD EPYC).", "Together these used 36 vCPU-minutes."]}}